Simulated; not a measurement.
{"formula": "YNi2Al", "space_group": "Pmmn", "property": "relaxed structure and formation energy", "method": {"name": "r²SCAN", "program": "dft", "known_error": "On alloys and other crystals with few anions or none in our tests, it missed measured formation enthalpies by 0.05 eV per atom and volumes by 1.5% on average. Its competing phases and elements may have used any of our builds. Put on one zero, their energies agreed within 0.13 meV per atom in nine of ten, but about one magnetic run in fifty ended in another state."}, "notes": ["A learned potential took the relaxation's first steps, and DFT finished it. No distortion of lower symmetry was looked for, except any that an order of spins or orbitals brings, so the crystal may be unstable against one.", "The hull is built from a list of measured and predicted phases of these elements, in the same method. Most of those were relaxed by a learned potential and then loosely by DFT, which in a few left the potential's cell as it was.", "In our tests the cohesive energies of 22 transition metals missed by 0.4 eV per atom on average, and a compound carries its elements' errors in proportion.", "The states at the Fermi level are averaged over about 0.1 eV.", "The formation energy is relative to hcp Y (ferromagnetic in r²SCAN, unlike the real metal; the moments lower that metal by about 40 meV per Y atom), ferromagnetic fcc Ni and fcc Al."], "structure": {"origin_choice": 2, "cell": {"a": 4.126, "b": 6.331, "c": 5.111}, "sites": [["Y", "2a", 0.25, 0.25, 0.1524], ["Ni", "4e", 0.25, 0.0521, 0.6369], ["Al", "2b", 0.25, 0.75, 0.3448]], "relaxed_in": "r²SCAN", "before_relaxation": {"source": "a calculated one from the Alexandria database", "space_group": "Pmmn", "origin_choice": 2, "cell": {"a": 4.146, "b": 6.364, "c": 5.14}, "sites": [["Y", "2a", 0.25, 0.25, 0.1559], ["Ni", "4e", 0.25, 0.0504, 0.6421], ["Al", "2b", 0.25, 0.75, 0.3394]]}}, "values": {"formation_energy_eV_per_atom": -0.525, "energy_above_hull_meV_per_atom": 37, "cohesive_energy_eV_per_atom": 4.78, "band_gap_eV": 0.0, "states_at_fermi_level_per_eV_per_atom": 0.61, "unenhanced_sommerfeld_coefficient_mJ_per_K2_per_mol_of_atoms": 1.44, "density_g_per_cm3": 5.8, "volume_Å3_per_atom": 16.69, "magnetic_order": "none", "dimensions_of_bonding": 3, "is_polar": false, "nearest_neighbours_Å": {"Ni–Al": 2.42, "Y–Ni": 2.78}, "neighbours": {"Y": "8 Ni (2 at 2.78, 2 at 2.92 and 4 at 3.01 Å) and 6 Al (2 at 3.27, 2 at 3.30 and 2 at 3.31 Å)", "Ni": "3 Al (2 at 2.42 and 1 at 2.43 Å), 3 Ni (1 at 2.51 and 2 at 2.58 Å) and 4 Y (1 at 2.78, 1 at 2.92 and 2 at 3.01 Å)", "Al": "6 Ni (4 at 2.42 and 2 at 2.43 Å) and 6 Y (2 at 3.27, 2 at 3.30 and 2 at 3.31 Å) [distorted icosahedron]"}, "lowest_mixture_of_other_formulas": [{"formula": "Y3Ni6Al2", "space_group": "Im-3m", "share_of_atoms": 0.688, "formation_energy_eV_per_atom": -0.528, "structure_is_from": "the Materials Project"}, {"formula": "YNi3Al2", "space_group": "P6/mmm", "share_of_atoms": 0.188, "formation_energy_eV_per_atom": -0.611, "structure_is_by_analogy": true}, {"formula": "YNiAl2", "space_group": "Cmcm", "share_of_atoms": 0.125, "formation_energy_eV_per_atom": -0.681, "structure_is_from": "the Materials Project"}], "energy_above_that_mixture_meV_per_atom": 37}, "notes_on_the_results": {"notes": ["Another structure of this formula, one built by analogy with a form of YPd₂Al, in space group P6_3/mmc, lies 32 meV per atom below the crystal. That structure has a formation energy of −0.558 eV per atom and 16.5 Å³ per atom, and is listed with 8 atoms in its primitive cell. On its own mesh of k-points, that structure's gap is zero in r²SCAN.", "No lower state came from starting with parallel or opposed spins."]}, "run_times": {"relaxation_and_ground_state": ["The learned potential PET-OMat, first guess at the structure, which DFT may not use (8 atoms): 8 s on 4 vCPUs (Intel Xeon).", "r²SCAN single point, 10 runs (8 atoms): from 10 s (240 k-points, light settings) to 51 s (240 k-points, spin-polarised, light settings) on 4 vCPUs (Intel Xeon), summing to 4.9 min.", "r²SCAN single point, 2 runs (16 atoms, 126 k-points, spin-polarised, light settings): 7 to 11 s each on 16 vCPUs (AMD EPYC).", "r²SCAN relaxation (8 atoms, 300 k-points, 5 steps): 5 s on 16 vCPUs (AMD EPYC).", "r²SCAN single point with band energies (8 atoms, 336 k-points, bands at 300 k-points): 15 s on 16 vCPUs (Intel Xeon).", "Together these used 30 vCPU-minutes."]}}